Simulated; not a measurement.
{"formula": "C14H9ClN4O2", "space_group": "P2_1", "property": "refractive index and optical absorption", "method": {"name": "r²SCAN+rVV10 by independent particles, moved to HSE06's gap, without excitons, local fields, phonons or spin–orbit coupling", "program": "dft", "known_error": "In our tests on three crystals of molecules or rare-gas atoms the refractive index was 6 to 9% too high, partly because their relaxed cells are denser than the measured ones."}, "notes": ["Local fields, which are strong in a molecule or a molecular ion, would lower the index most along its bonds, and can halve the birefringence, though they hardly changed a carbonate's.", "The onsets rest on HSE06's gap, which is too narrow in such crystals, and leave out excitons, which lower a real edge and so take back much of that error, or reverse it. In our two tests, that gap lay 0.3 and 0.4 eV above the measured edge of absorption.", "The remaining notes are on the crystal's structure and ground state.", "In a crystal of molecules, the gap in r²SCAN+rVV10 was typically 35 to 45% narrower than by G₀W₀ in our tests."], "values": {"refractive_index_at_long_wavelengths": 1.84, "electronic_permittivity": 3.39, "refractive_index_at_589_nm": 1.91, "refractive_index_at_589_nm_by_polarisation": {"along b": 1.6, "at 41° from a": 1.96, "at 40° from c": 2.13}, "birefringence_at_long_wavelengths": 0.461, "birefringence_at_589_nm": 0.53, "abbe_number": 17, "onset_of_direct_absorption_at_1_per_μm_eV": 3.32, "onset_above_band_gap_eV": 0.3, "onset_of_direct_absorption_at_10_per_μm_eV": 4.21, "direct_absorption_at_589_nm_per_μm": 0, "efficiency_of_an_ideal_solar_cell_0.5_μm_thick_by_direct_absorption_percent": 1.8}, "structure": {"cell": {"a": 7.533, "b": 6.809, "c": 12.357, "beta": 91.23}, "sites": [["C", "2a", 0.0252, -0.0019, 0.3747], ["C", "2a", 0.0855, 0.3951, 0.1375], ["C", "2a", 0.0751, 0.0728, 0.4755], ["C", "2a", 0.145, 0.393, 0.032], ["C", "2a", 0.152, 0.958, 0.2979], ["C", "2a", 0.1973, 0.4419, 0.2248], ["C", "2a", 0.2526, 0.1095, 0.5], ["C", "2a", 0.3222, 0.441, 0.0127], ["C", "2a", 0.3294, 0, 0.3201], ["C", "2a", 0.3733, 0.4885, 0.2048], ["C", "2a", 0.3775, 0.0769, 0.4212], ["C", "2a", 0.3892, 0.4359, 0.9032], ["C", "2a", 0.4351, 0.4892, 0.0999], ["C", "2a", 0.4503, 1.0005, 0.1351], ["H", "2a", -0.0253, 0.1036, 0.5346], ["H", "2a", 0.0562, 0.3538, 0.9654], ["H", "2a", 0.113, 0.4691, 0.6446], ["H", "2a", 0.1135, 0.8925, 0.221], ["H", "2a", 0.1479, 0.4394, 0.3065], ["H", "2a", 0.2956, 0.1687, 0.5777], ["H", "2a", 0.3382, 0.0741, 0.0979], ["H", "2a", 0.4626, 0.5214, 0.2722], ["H", "2a", 0.4269, 0.0231, 0.9139], ["O", "2a", 0.3623, 0.7337, 0.622], ["O", "2a", 0.3774, 0.5931, 0.465], ["N", "2a", 0.2945, 0.3583, 0.818], ["N", "2a", 0.3861, 0.3716, 0.7308], ["N", "2a", 0.4398, 0.6378, 0.5543], ["N", "2a", 0.4578, 0.9595, 0.2419], ["Cl", "2a", 0.1334, 0.8341, 0.8381]], "relaxed_in": "r²SCAN+rVV10", "starting_structure": "a measured one from the Crystallography Open Database"}, "ground_state": {"method": "r²SCAN+rVV10", "program": "dft", "energy_above_hull_meV_per_atom": 420, "magnetic_order": "none"}, "notes_on_the_results": {"notes": ["Every transition is moved up by 0.85 eV, which makes the least direct gap 3.01 eV, as in HSE06. That is also its band gap.", "The transition across r²SCAN+rVV10's least direct gap, at Γ, is forbidden or nearly so: its Kane energy 2|p|²/m is under 0.01 eV. The first transition at that point whose mean Kane energy is 1 eV or more lies 1.61 eV higher.", "Direct absorption that is under 1 per μm, but can still matter in a thick piece, begins at the least direct gap of 3.01 eV.", "The polarisations' onsets lie close together: their spread, from where one reaches 1 per μm to where all do, is 0.07 eV.", "Up to 10 eV, the mean ε₂, smoothed by 0.1 eV, has 5 peaks, of which the lowest in energy and the most prominent are 0.28 at 3.4 eV, 4.3 at 4.9 eV, 4.4 at 5.7 eV and 2.0 at 6.9 eV.", "Sunlight (AM1.5G) offers 1.8 mA/cm² above the band gap of 3.01 eV, of which a film 500 nm thick on a mirror, with no reflection at its front, absorbs 0.7. With only the radiative loss of a perfect absorber with that gap, a film's efficiency would be 1.8%.", "The remaining notes are on the crystal's structure and ground state.", "Its volume ends 7% smaller than in the measured structure from which it began. The calculation leaves out thermal and zero-point expansion."]}, "run_times": {"this_property": ["HSE06 single point with band energies (60 atoms, 18 k-points, bands at 6 k-points): 53 s on 32 vCPUs (Intel Xeon).", "r²SCAN+rVV10 single point with independent-particle optics (60 atoms, 36 k-points, 18-point k-mesh for the optics, 254 bands, k·p interpolation between the k-points): 50 s on 16 vCPUs (Intel Xeon).", "r²SCAN+rVV10 single point with independent-particle optics (60 atoms, 36 k-points, 1 k-point for the optics, 79 empty bands): 50 s on 16 vCPUs (Intel Xeon).", "Together these used 55 vCPU-minutes."]}}